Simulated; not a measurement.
{"series": "A molecule breaks one of its bonds on a bare surface (the etchant: CF₄)", "what_changes": "the surface and its site", "about": "These values are gathered from the members' own records, and the series may have further members that aren't given here. A pair of members is compared in the methods that have both. The methods disagree on it if two put it in opposite orders, each by more than any stated margin, and it's otherwise too close to tell if one is within that margin. Signs are counted likewise. A percentage is null where the mean size is within the margin. Agreement between methods doesn't show that they're right.", "quantities": [{"quantity": "the barrier from the lowest earlier minimum on the surface to the saddle, in eV"}, {"quantity": "the largest rise on the whole way from the reactants to the products, any desorption included, in eV"}, {"quantity": "the saddle's energy from the gas, in eV"}, {"quantity": "the adsorption energy, in eV"}, {"quantity": "the reaction energy, in eV", "methods_and_checks": ["Plane-wave PAW DFT on slabs in VASP 6.6.1, with no zero-point terms. A learned potential proposed the structures, r²SCAN+rVV10 converged them, and any other method is a single point on those. This sort of step hasn't been checked against measurements. Where 17 saddles from the same search were set against experiments, mostly for small molecules on silicon and metals, r²SCAN+rVV10's energy from the gas was off by 0.38 eV on average (70% of their mean size), and too low in 16. These checks, and any counts of repeated searches, are from calculations in our DFT code, another code. The quickest 26 of 28 steps that were searched afresh in both codes had the same sort of outcome, though in one a search found only a part of the path. Their r²SCAN+rVV10 barriers and other energies differed by a mean 0.018 eV (under 2%), and by at most 0.05 eV but for two reaction energies (0.13 and 0.28 eV), whose searches probably found different products. The other 2 weren't compared. RPBE has no dispersion term, so can put a state that dispersion binds, as it does a large adsorbed molecule, far too high. The methods' agreement is therefore also counted without it. A member's note names its product. In a plain one just one of the gas's bonds has parted, no halogen has taken the site of one of the surface's anions, and no two of those have bonded. A product that has reacted further can lie far lower, and so doesn't compare with plain ones."], "members": [{"member": "bare AlN(10-10)", "note": "Its own record lists a doubt. The value isn't for a plain product, since two of the gas's bonds have parted. The path's own product is bonded to its own periodic image, in a chain along the surface. A separate search gave no usable product with just one of the gas's bonds parted. Its path ends as CF₂ (on 1 N) + 2 F (each on 1 Al), with the surface's Al86–N91 formed, and Al86–N92 parted.", "r²SCAN+rVV10": -5.54, "HSE06-D3(BJ)": -5.23, "rev-vdW-DF2": -5.19, "RPBE": -4.51}, {"member": "bare Cu₂O(111)", "note": "Its own record lists a doubt. Its path ends as CF₃ (near the surface, with no covalent bond to it) + F (on 1 Cu), with the surface's Cu78–Cu90 and Cu80–Cu88 formed. It's to the lowest product found, which is at another bond or site than the path. The path's own is +1.21 eV in r²SCAN+rVV10. The lowest product also has Cu62–Cu82 and Cu78–Cu90 formed, and Cu78–Cu92 parted, which its energy includes. The lowest product found with no other bond of the gas parted and the slab much as it was is CF₃ (on 1 O) + F (on 1 Cu). DFT also met a lower product, in which the slab has rebuilt, with its atoms moving by up to 1.6 Å, for a reaction energy of -0.96 eV in r²SCAN+rVV10.", "r²SCAN+rVV10": -0.8, "HSE06-D3(BJ)": -0.66, "rev-vdW-DF2": -0.55, "RPBE": 0.05}, {"member": "bare GaAs(110)", "note": "Its own record lists a doubt. Its path ends as CF₃ (on 1 As) + F (on 1 Ga). It's to the lowest product found, which is at another bond or site than the path. The path's own is -0.45 eV in r²SCAN+rVV10. The lowest product found with no other bond of the gas parted is another form of CF₃ (on 1 As) + F (on 1 Ga).", "r²SCAN+rVV10": -0.86, "HSE06-D3(BJ)": -0.72, "rev-vdW-DF2": -0.81, "RPBE": -0.25}, {"member": "bare GaN(10-10)", "note": "Its path ends as CF₃ (on 1 Ga and 1 N) + F (on 1 Ga).", "r²SCAN+rVV10": -2.89, "HSE06-D3(BJ)": -2.66, "rev-vdW-DF2": -2.58, "RPBE": -1.78}, {"member": "bare In₀.₅Ga₀.₅As(110)", "note": "Its own record lists a doubt. Its path ends as CF₃ (on 1 As) + F (on 1 In). It's to the lowest product found, which is at another bond or site than the path. The path's own is -0.27 eV in r²SCAN+rVV10. The lowest product found with no other bond of the gas parted is CF₃ (on 1 As) + F (on 1 Ga).", "r²SCAN+rVV10": -0.9, "HSE06-D3(BJ)": -0.77, "rev-vdW-DF2": -0.86, "RPBE": -0.33}, {"member": "bare MgO(100)", "note": "Its own record lists a doubt. Its path ends as CF₃ (on 1 Mg and 1 O) + F (on 1 Mg), with the surface's Mg33–O81 parted.", "r²SCAN+rVV10": -0.65, "HSE06-D3(BJ)": -0.52, "rev-vdW-DF2": -0.47, "RPBE": 0.09}, {"member": "bare amorphous Al₂O₃", "note": "Its own record lists a doubt. Its path ends as CF₃ (on 1 Al and 1 O) + F (on 1 Al). It's to the lowest product found, which is at another bond or site than the path. The path's own is -2.51 eV in r²SCAN+rVV10. The lowest product also has O50–Al88 and O56–Al88 formed, and O67–Al75 parted, which its energy includes. The lowest product found with no other bond of the gas parted is CF₃ (on 1 O) + F (on 1 Al).", "r²SCAN+rVV10": -2.81, "HSE06-D3(BJ)": -2.65, "rev-vdW-DF2": -2.71, "RPBE": -1.99}, {"member": "bare amorphous InGaZnO₄", "note": "Its own record lists a doubt. Its path ends as CF₃ (on 1 O) + F (on 1 Ga and 1 Zn). It's to the lowest product found, which is at another bond or site than the path. The path's own is -1.73 eV in r²SCAN+rVV10. The lowest product also has O66–Ga81 parted, which its energy includes. The lowest product found with no other bond of the gas parted is CF₃ (on 1 O and 1 Zn) + F (on 1 Ga).", "r²SCAN+rVV10": -2.15, "HSE06-D3(BJ)": -2.02, "rev-vdW-DF2": -1.82, "RPBE": -1.25}, {"member": "bare bixbyite In₂O₃(111)", "note": "Its path ends as CF₃ (on 1 O) + F (on 2 In). DFT also met a lower product, in which F122 has taken O119's site, for a reaction energy of -2.77 eV in r²SCAN+rVV10.", "r²SCAN+rVV10": -2.32, "rev-vdW-DF2": -1.99, "RPBE": -1.33}, {"member": "bare diamond(100), with symmetric dimers (2×1)", "note": "Its own record lists a doubt. Its path ends as CF₃ (on 1 C) + F (on 1 C). It's to the lowest product found, which is at another bond or site than the path. The path's own is -2.29 eV in r²SCAN+rVV10. The lowest product found with no other bond of the gas parted is another form of CF₃ (on 1 C) + F (on 1 C).", "r²SCAN+rVV10": -3.01, "HSE06-D3(BJ)": -2.88, "rev-vdW-DF2": -2.81, "RPBE": -1.9}, {"member": "bare hexagonal La₂O₃(0001)", "note": "It ends as CF₃ (on 1 La and 1 O) + F (on 3 La), with the surface's La58–O85 formed. It's to the lowest product found. The first search's product gives -2.26 eV in r²SCAN+rVV10. The lowest product also has La63–O90 formed, which its energy includes. The lowest product found with no other bond of the gas parted is another form of CF₃ (on 1 La and 1 O) + F (on 3 La).", "r²SCAN+rVV10": -2.42, "HSE06-D3(BJ)": -2.38, "rev-vdW-DF2": -2.17, "RPBE": -1.47}, {"member": "bare monoclinic ZrO₂(001)", "note": "Its path ends as CF₃ (on 1 O and 1 Zr) + F (on 2 Zr). It's to the lowest product found, which is at another bond or site than the path. The path's own is -3.19 eV in r²SCAN+rVV10. The lowest product also has O68–Zr85 and Zr82–O93 formed, and Zr81–O93 parted, which its energy includes. The lowest product found with no other bond of the gas parted is another form of CF₃ (on 1 O and 1 Zr) + F (on 2 Zr).", "r²SCAN+rVV10": -3.39, "HSE06-D3(BJ)": -3.21, "rev-vdW-DF2": -3.0, "RPBE": -1.84}, {"member": "bare rutile GeO₂(110)", "note": "Its own record lists a doubt. Its path ends as CF₃ (on 1 O) + F (on 1 Ge).", "r²SCAN+rVV10": -1.56, "HSE06-D3(BJ)": -1.35, "rev-vdW-DF2": -1.24, "RPBE": -0.37}, {"member": "bare rutile SnO₂(110)", "note": "Its own record lists a doubt. Its path ends as CF₃ (on 1 O) + F (on 1 Sn).", "r²SCAN+rVV10": -2.05, "HSE06-D3(BJ)": -1.89, "RPBE": -0.93}, {"member": "bare wurtzite ZnO(10-10)", "note": "Its path ends as CF₃ (on 1 O) + F (on 2 Zn).", "r²SCAN+rVV10": -1.71, "HSE06-D3(BJ)": -1.48, "rev-vdW-DF2": -1.42, "RPBE": -0.81}, {"member": "bare α-Al₂O₃(1-102)", "note": "Its own record lists a doubt. Its path ends as CF₃ (on 1 Al and 1 O) + F (on 1 Al). It's to the lowest product found, which is at another bond or site than the path. The path's own is -1.74 eV in r²SCAN+rVV10. The lowest product found with no other bond of the gas parted is CF₃ (on 2 Al and 1 O) + F (on 1 Al).", "r²SCAN+rVV10": -2.03, "HSE06-D3(BJ)": -1.73, "rev-vdW-DF2": -1.83, "RPBE": -1.01}, {"member": "bare β-Si₃N₄(10-10)", "note": "Its own record lists a doubt. It ends as CF₃ (on 1 N) + F (on 1 Si), with the surface's N44–Si80 parted.", "r²SCAN+rVV10": -4.64, "HSE06-D3(BJ)": -4.44, "rev-vdW-DF2": -4.32, "RPBE": -3.48}]}]}